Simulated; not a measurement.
{"formula": "Li(O2)4", "space_group": "R-3m", "property": "band gap", "method": {"name": "HSE06, without phonons or spin–orbit coupling", "program": "dft", "known_error": "In our tests HSE06 and r²SCAN disagreed on which magnets are half-metals, as on Co₂MnSi and Co₂FeSi, and we have no test of one spin's gap against measurement."}, "notes": ["HSE06 exaggerates a metal's splitting of the spins, and can make a half-metal of one that really has no such gap, or no moments.", "The calculation keeps the crystal's symmetry, so it could miss a gap that needs orbitals or charges to order, or atoms to pair.", "The remaining notes are on the crystal's structure and ground state.", "r²SCAN can give a metal moments that are too large, or that the real one lacks, and can choose the wrong order."], "caution": "The crystal's structure or ground state is in some doubt; see the notes after the results.", "values": {"band_gap_eV": 0.0, "gap_of_one_spin_eV": 4.13, "sizes_of_the_largest_moments_within_atomic_spheres_μB": {"O": 0.55}}, "structure": {"cell": {"a": 5.764, "c": 11.387}, "sites": [["Li", "3a", 0, 0, 0], ["O", "6c", 0, 0, 0.4472], ["O", "18h", 0.1661, 0.8339, 0.7789]], "relaxed_in": "r²SCAN", "starting_structure": "a calculated one from the Alexandria database"}, "ground_state": {"method": "r²SCAN", "program": "dft", "energy_above_hull_meV_per_atom": 56, "band_gap_eV": 0.0, "magnetic_order": "ferrimagnetic", "kind_of_order_is_decided_in_this_method": false}, "notes_on_the_results": {"notes": ["The bands touch, cross or nearly do, so any gap is under 0.05 eV.", "The band edges aren't followed once the gap has closed, so how far the bands overlap or have crossed is unknown.", "It is a half-metal in HSE06: the majority spin has a gap of 4.13 eV, with the Fermi level about 2.4 eV above the gap's lower edge.", "In r²SCAN it is a half-metal too.", "The remaining notes are on the crystal's structure and ground state.", "The crystal's relaxation began in space group P1 with 9 atoms in the primitive cell, and ended within 0.03 Å of the higher symmetry of space group R-3m.", "The magnetic order is undecided, since the lowest states are too close to rank with confidence.", "The crystal's O₂ or O₃ groups have unpaired electrons, which r²SCAN spreads into a band. The superoxides of K, Rb and Cs are really insulators (Kováčik et al., 2012, arXiv:1206.1423), and this crystal may well be one too."]}, "run_times": {"this_property": ["HSE06 single point with band energies (9 atoms, 150 k-points, bands at 11 k-points, spin-polarised): 39 s on 16 vCPUs (AMD EPYC)."]}}